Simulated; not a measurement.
{"material": "A free film of monoclinic (P2₁/c) ZrO2 with (001) faces, 6 layers of cations thick, at its crystal's own lattice, with 1 × (O replaced by NH) on each face of the cell", "series": ["A free film of monoclinic (P2₁/c) ZrO2 with (001) faces, 6 layers of cations thick, at its crystal's own lattice, with both faces ended alike. What changes is the ending.", "A free film of a compound in the phase monoclinic (P2₁/c) with (001) faces, 6 layers of cations thick, at its crystal's own lattice, with 1 × (O replaced by NH) on each face of the cell. What changes is the compound.", "A free film of monoclinic (P2₁/c) ZrO2 with (001) faces, 6 layers of cations thick, at its crystal's own lattice, with n × (O replaced by NH) on each face of the cell. What changes is the number n.", "A free film of ZrO2 with faces that come from the fluorite cube's {100}, 6 layers of cations thick, at its crystal's own lattice, with 1 × (O replaced by NH) on each face of the cell. What changes is the phase and its face."], "method": "Plane-wave PAW DFT in VASP 6.6.1, with static nuclei and a 600 eV cutoff, on a neutral periodic film of Zr12O22N2H2 with 14 Å of vacuum and a dipole correction. It was cut from the crystal's r²SCAN+rVV10 structure (indexed on a cell of 5.130, 5.234 and 5.291 Å at 90.0°, 99.1° and 90.0°), with a face of 5.130 × 5.234 Å at 90.0°. Energies are on a 2×2 k-mesh that is shifted off Γ. Levels are on a 2×2 one with Γ, which can miss a band's edge, and so are HSE06's energies, as differences from r²SCAN+rVV10's. One-shot HSE06 is HSE06's energy and levels on r²SCAN+rVV10's orbitals, without self-consistency. There is no vibrational energy, substrate or electrode. The learned potential PET-MAD, with an electrostatic term of ours, relaxed 429 arrangements of a face on 1 cut of the crystal, with the inside held, and then 27 whole films. With its steps, r²SCAN+rVV10 relaxed 2 structures, and this is the lowest that keeps the phase. The others ended +0.05 eV from it. No larger cell was searched, and no other phase unless the film fell into it. Every atom was free, with no symmetry. The other functionals' values are single points on that structure and on its crystal's. By our own marks, a film keeps its phase if at most a twentieth of its middle layers' bonds break, as few are new, and as vectors they lie within 0.42 Å of the crystal's on average. A bond that moves by over 1.2 Å counts as broken.", "known_errors": ["We have no measured energy for this sort of ending.", "The crystals' ionisation energies in HSE06, one-shot or self-consistent, against 9 from photoemission on oxides and GaN: 7% off on average (our mark is 10%), and 3 are too large in size; the changes between them are 71% off (mark 50%), and 24 of 27 go the right way. This missed our marks.", "A search with twice the effort, from another seed, found a lower form, by over 0.02 J/m², in 3 of 34 films with an ending or moved ions that keep their phase. The largest gain was 0.09 J/m², or 8% of their mean surface energy.", "The records give the forms so found, but a film with no such start may have missed as much.", "With hydrogen on the faces, the levels depend on which of several nearly tied arrangements is lowest. In 33 of our first 94 watered films with several forms, those within 0.1 eV of each other differed by over 0.5 eV in the vacuum's step, and by up to 1.9 eV, or 30% of an ionisation energy.", "In PBEsol, Quantum ESPRESSO's energies for each area differ from VASP's by 1.1% on average, in 82 of our bare films.", "On average over the 319 of our bare ZrO2 films that had both, one-shot HSE06 differs from self-consistent HSE06 by 0.2% in the energy for each area, +0.05 eV (+0.6%) in the ionisation energy and +0.12 eV (+2.4%) in the gap."], "thickness_at_the_crystal's_density_nm": 1.57, "r²SCAN+rVV10_phase": "Of the 42 bonds that its middle has as cut, it has broken 0, and it has made 0 new. As vectors they lie 0.16 Å from the crystal's. The coordination there is 6.5. So it keeps its phase.", "energies": {"about": "The film's energy over that of its crystal and the gases, for the area of its two faces, so it's their mean. The cell takes up 2 NH3 and gives off 2 H2O, as free molecules at 0 K.", "surface_energy_J_per_m2": {"r²SCAN+rVV10": 2.496, "r²SCAN": 2.272, "PBEsol": 2.196, "LDA": 2.474, "one-shot HSE06": 2.13, "HSE06": 2.134, "spread_as_percent_of_the_main_value": 15}, "the_compound's_usual_phase": "monoclinic (P2₁/c)", "the_film's_energy_over_that_phase's_crystal_and_the_gases_meV_per_cation": {"r²SCAN+rVV10": 697.1, "r²SCAN": 634.6, "PBEsol": 613.2, "LDA": 691.0, "one-shot HSE06": 595.0, "HSE06": 595.8}, "coverage": "3.72 × (O replaced by NH) per nm²", "energy_of_the_change_from_the_bare_film_eV": {"for": "each (O replaced by NH)", "r²SCAN+rVV10": 1.124, "r²SCAN": 1.161, "PBEsol": 1.087, "LDA": 1.064, "one-shot HSE06": 1.097, "HSE06": 1.102, "methods_agree_on_the_sign": "yes"}}, "r²SCAN+rVV10_stress": {"about": "The film's stress beyond its crystal's, as the mean of its two faces. It's positive where a face would shrink, and x is along the cell's first axis.", "surface_stress_N_per_m": {"xx": 2.05, "yy": 4.3, "xy": 4.85}}, "levels_eV": {"the_top's_vacuum_over_the_bottom's": {"r²SCAN+rVV10": 0.0, "r²SCAN": 0.0, "PBEsol": 0.0, "LDA": 0.0, "HSE06": 0.0}, "about_the_edges": "Against the vacuum beside each face. The film's own edges are its last filled and first empty levels, wherever in the film they lie. The crystal's edges are those of the bulk, placed by the mean potential at the middle layers' cations, so they leave out surface states and confinement.", "the_film's_own_edges": {"r²SCAN+rVV10": {"top": {"ionisation_energy": 5.54, "electron_affinity": 2.45}, "bottom": {"ionisation_energy": 5.54, "electron_affinity": 2.46}, "gap": 3.09}, "one-shot HSE06": {"top": {"ionisation_energy": 6.11, "electron_affinity": 2.04}, "bottom": {"ionisation_energy": 6.11, "electron_affinity": 2.04}, "gap": 4.07}, "HSE06": {"top": {"ionisation_energy": 6.07, "electron_affinity": 2.09}, "bottom": {"ionisation_energy": 6.08, "electron_affinity": 2.1}, "gap": 3.98}}, "the_crystal's_edges": {"r²SCAN+rVV10": {"top": {"ionisation_energy": 6.65, "electron_affinity": 2.5}, "bottom": {"ionisation_energy": 6.65, "electron_affinity": 2.51}, "gap": 4.14}, "one-shot HSE06": {"top": {"ionisation_energy": 7.38, "electron_affinity": 2.06}, "bottom": {"ionisation_energy": 7.38, "electron_affinity": 2.07}, "gap": 5.31}, "HSE06": {"top": {"ionisation_energy": 7.36, "electron_affinity": 2.13}, "bottom": {"ionisation_energy": 7.36, "electron_affinity": 2.14}, "gap": 5.22}}, "change_in_the_crystal's_ionisation_energy_from_the_bare_film_as_the_faces'_mean": {"r²SCAN+rVV10": -0.97, "one-shot HSE06": -0.97, "HSE06": -0.97, "methods_agree_on_the_sign": "yes"}}, "r²SCAN+rVV10_structure": {"about": "Coordinations are Hoppe's effective ones, with their weighted bond lengths. An anion's charge is Bader's, with its hydrogens'. A face's anions are those down to 1.2 Å under its outer layer of cations.", "space_group_within_0.05_A": "P-1", "its_cut_leaves_two_like_faces": true, "the_crystal": {"coordination": 6.7, "bond_A": 2.143, "bader_charge_e": 2.67, "anions": ["4 O on 3 cations at 2.10 Å, -1.31 e", "4 O on 4 cations at 2.21 Å, -1.36 e"]}, "layers_of_cations_from_the_top": {"coordination": [4.9, 6.3, 6.5, 6.5, 6.3, 4.9], "bond_A": [2.088, 2.133, 2.138, 2.138, 2.133, 2.088], "bader_charge_e": [2.57, 2.67, 2.67, 2.67, 2.67, 2.57]}, "spacings_between_them_A": [2.636, 2.65, 2.645, 2.65, 2.636], "their_changes_from_the_crystal's_percent": [0.9, 1.5, 1.2, 1.4, 0.9], "each_face's_anions_and_any_foreign_ones_inside": {"top": ["1 NH on 2 cations at 2.13 Å, -1.17 e", "1 O on 2 cations at 2.03 Å, -1.29 e", "1 O on 3 cations at 2.07 Å, -1.30 e", "1 O on 4 cations at 2.24 Å, -1.38 e"], "bottom": ["1 NH on 2 cations at 2.13 Å, -1.17 e", "1 O on 2 cations at 2.03 Å, -1.29 e", "1 O on 3 cations at 2.07 Å, -1.30 e", "1 O on 4 cations at 2.24 Å, -1.38 e"]}, "cell_A": [[5.13, 0.0, 0.0], [0.0, 5.234, 0.0], [0.0, 0.0, 31.5]], "fractional_positions": {"H": "0.3834 0.7279 0.7785; 0.8192 0.2821 0.2215", "N": "0.4027 0.7338 0.7463; 0.8002 0.2760 0.2537", "O": "0.9414 0.2203 0.7339; 0.8897 0.7191 0.6883; 0.4785 0.2626 0.6770; 0.4168 0.7708 0.6615; 0.0150 0.3132 0.6462; 0.9443 0.8134 0.6060; 0.5614 0.2575 0.5901; 0.4807 0.7473 0.5785; 0.1011 0.1918 0.5611; 0.0209 0.6911 0.5229; 0.6441 0.2498 0.5053; 0.5596 0.7597 0.4947; 0.1828 0.3183 0.4771; 0.1026 0.8176 0.4389; 0.7228 0.2624 0.4215; 0.6421 0.7522 0.4099; 0.2591 0.1964 0.3940; 0.1885 0.6966 0.3538; 0.7864 0.2387 0.3385; 0.7249 0.7469 0.3230; 0.3135 0.2904 0.3117; 0.2619 0.7893 0.2661", "Zr": "0.6548 0.9764 0.7131; 0.1753 0.4791 0.7065; 0.7009 0.5482 0.6316; 0.2557 0.0484 0.6206; 0.7807 0.9611 0.5480; 0.3410 0.4621 0.5360; 0.8628 0.5474 0.4641; 0.4230 0.0484 0.4520; 0.9478 0.9613 0.3794; 0.5024 0.4615 0.3684; 0.0279 0.5305 0.2934; 0.5484 0.0330 0.2870"}}, "run_times": ["a crystal's r²SCAN+rVV10 relaxation in VASP, with steps from PET-MAD, 10 runs (12 to 24 atoms): 274 to 1,537 s each on 16 vCPUs (AMD EPYC, Intel Xeon).", "a search of the faces with the learned potential PET-MAD, 5 runs (36 to 38 atoms): 91 to 200 s each on 16 vCPUs (AMD EPYC, Intel Xeon).", "a film's r²SCAN+rVV10 relaxation in VASP, with steps from PET-MAD, 3 runs (36 to 38 atoms): 556 to 1,004 s each on 16 vCPUs (AMD EPYC, Intel Xeon).", "relaxations with the learned potential PET-MAD, 2 runs (36 to 38 atoms): 26 to 32 s each on 8 vCPUs (Intel Xeon).", "a film's single points in VASP, in r²SCAN+rVV10, r²SCAN, PBEsol and the LDA, with Bader's charges by critic2, 2 runs (36 to 38 atoms): 471 to 665 s each on 16 vCPUs (AMD EPYC).", "a film's one-shot HSE06 single point in VASP, after one in r²SCAN+rVV10, 2 runs (36 to 38 atoms): 351 to 507 s each on 16 vCPUs (AMD EPYC, Intel Xeon).", "a film's HSE06 single point in VASP, after one in r²SCAN+rVV10, 2 runs (36 to 38 atoms): 1,865 to 2,932 s each on 32 vCPUs (AMD EPYC).", "a crystal's single points in VASP, in r²SCAN+rVV10, r²SCAN, PBEsol and the LDA, with Bader's charges by critic2 (12 atoms): 157 s on 8 vCPUs (Intel Xeon).", "a crystal's one-shot HSE06 single point in VASP, after one in r²SCAN+rVV10, 2 runs (12 atoms): 108 to 197 s each on 8 vCPUs (AMD EPYC, Intel Xeon).", "a crystal's HSE06 single point in VASP, after one in r²SCAN+rVV10 (12 atoms): 645 s on 16 vCPUs (Intel Xeon).", "a crystal's single points in VASP, in r²SCAN+rVV10, r²SCAN, PBEsol and the LDA, with Bader's charges by critic2 (12 atoms): 179 s on 16 vCPUs (AMD EPYC).", "a crystal's HSE06 single point in VASP, after one in r²SCAN+rVV10 (12 atoms): 1,148 s on 32 vCPUs (AMD EPYC).", "a crystal's r²SCAN+rVV10 relaxation in VASP, with steps from PET-MAD, 2 runs (12 atoms): 330 to 446 s each on 8 vCPUs (Intel Xeon).", "a molecule's r²SCAN+rVV10 relaxation in VASP, and its single points in the other functionals, 2 runs (3 to 4 atoms): 344 to 457 s each on 16 vCPUs (AMD EPYC, Intel Xeon)."]}